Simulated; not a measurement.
{"formula": "Ti3Te2", "space_group": "I4/mmm", "property": "magnetic ground state among collinear orders", "method": {"name": "r²SCAN+rVV10", "program": "dft", "known_error": "On metals with no moment on V to Ni or in an f shell in our tests, it told rightly whether a magnet has a net moment or is an antiferromagnet in 4 of 7, gave moments to 7 of 18 that have no magnetic order, and made weak magnets' moments several times too large. Its competing phases and elements may have used one too. Put on one zero, their energies agreed within 0.13 meV per atom in nine of ten, but about one magnetic run in fifty ended in another state."}, "notes": ["The moments are spins alone, and a site's is that within a sphere whose radius is about 0.4 of its atom's shortest bond.", "A label such as Ti1 counts that element's sites, in the structure's order.", "The values with spin–orbit coupling rest on a further run, with no atom moved and the spins started along c. All the others leave it out."], "caution": "Some of these results are doubtful; see the notes after them.", "values": {"magnetic_order": "antiferromagnetic", "kind_of_order_is_decided_in_this_method": true, "net_moment_μB_per_formula_unit": 0.0, "site_moments_μB": {"Ti1": [0.94, -0.94]}, "with_spin_orbit": {"sizes_of_spin_moments_μB": {"Ti": {"from": 0.02, "to": 0.91}}}, "without_it_on_the_same_k_points": {"sizes_of_spin_moments_μB": {"Ti": {"from": 0.02, "to": 0.92}}}, "list_of_orders": [{"order": "the ground state's order (spins opposed in all of the Ti1–Ti1 pairs at 3.51 Å and half at 9.21 Å)", "energy_meV_per_magnetic_atom": -41}, {"order": "spins opposed in half of the Ti1–Ti1 pairs at 3.51 Å and half at 9.21 Å (0.3 μB on Ti)", "energy_meV_per_magnetic_atom": -3.4}, {"order": "no moments", "energy_meV_per_magnetic_atom": 0}]}, "structure": {"cell": {"a": 3.524, "c": 17.754}, "sites": [["Ti", "2a", 0, 0, 0], ["Ti", "4e", 0, 0, 0.4141], ["Te", "4e", 0, 0, 0.1597]], "relaxed_in": "r²SCAN+rVV10", "starting_structure": "a calculated one from the Alexandria database"}, "ground_state": {"method": "r²SCAN+rVV10", "program": "dft", "energy_above_hull_meV_per_atom": 75}, "notes_on_the_results": {"notes": ["By their coarse meshes of k-points, the list's energies can be several meV off.", "Spins are opposed in all of the Ti1–Ti1 pairs at 3.52 Å and in none at 4.98 Å. The spins form alternating (110) layers, 2.5 Å apart. Only some starts reach its moments, and DFT often gives such a metal moments that the real one lacks, so this one's may not be real.", "This is the lowest state found from ten collinear starts. The list's distances and energies, per magnetic atom, are from rougher runs with fewer k-points, on the structure relaxed from parallel spins. With the two compared states relaxed and with the full k-points, this state lies 46 meV per magnetic atom below the state without moments. The atoms that count as magnetic here are 1/3 of the Ti."]}}